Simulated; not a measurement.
{"formula": "In4AsP3", "space_group": "Amm2", "property": "relaxed structure and formation energy", "method": {"name": "r²SCAN+rVV10", "program": "dft", "known_error": "On compounds with a large volume per atom in our tests, it missed measured formation enthalpies by 0.06 eV per atom and volumes by 1.7% on average. Its competing phases and elements may have used one too. Put on one zero, their energies agreed within 0.13 meV per atom in nine of ten, but about one magnetic run in fifty ended in another state."}, "notes": ["A learned potential took the relaxation's first steps, and DFT finished it. No distortion of lower symmetry was looked for, except any that an order of spins or orbitals brings, so the crystal may be unstable against one.", "The hull is built from a list of measured and predicted phases of these elements, in the same method. Most of those were relaxed by a learned potential and then loosely by DFT, which in a few left the potential's cell as it was.", "A label such as In1 counts that element's sites, in the structure's order.", "The formation energy is relative to fcc In, grey As and black P (measured enthalpies usually start from red P or else from white P, which lies higher).", "Our list of phases has no other structure of this formula, so none was compared.", "The relaxed crystal is itself among the listed phases, one from the Materials Project."], "caution": "Some of these results are doubtful; see the notes after them.", "values": {"formation_energy_eV_per_atom": -0.35, "energy_above_hull_meV_per_atom": 4, "cohesive_energy_eV_per_atom": 3.39, "band_gap_eV": 0.77, "gap_is_direct": true, "least_direct_gap_eV": 0.77, "density_g_per_cm3": 4.98, "volume_Å3_per_atom": 26.12, "magnetic_order": "none", "dimensions_of_bonding": 3, "is_polar": true, "nearest_neighbours_Å": {"In–P": 2.55, "In–As": 2.6}, "neighbours": {"In1": "2 P at 2.55 Å and 2 As at 2.60 Å [InP₂As₂ tetrahedron]", "In2": "4 P at 2.57 Å [InP₄ tetrahedron]", "In3": "3 P (1 at 2.55 and 2 at 2.56 Å) and 1 As at 2.61 Å [InP₃As tetrahedron]", "As": "4 In (2 at 2.60 and 2 at 2.61 Å)", "P1": "4 In (2 at 2.55 and 2 at 2.57 Å)", "P2": "4 In (1 at 2.55, 2 at 2.56 and 1 at 2.57 Å)"}, "lowest_mixture_of_other_formulas": [{"formula": "InP", "space_group": "F-43m", "share_of_atoms": 0.75, "formation_energy_eV_per_atom": -0.353, "structure_is_from": "the Materials Project"}, {"formula": "InAs", "space_group": "F-43m", "share_of_atoms": 0.25, "formation_energy_eV_per_atom": -0.36, "structure_is_from": "the Materials Project"}], "energy_above_that_mixture_meV_per_atom": 4}, "structure": {"cell": {"a": 4.195, "b": 8.392, "c": 11.87}, "sites": [["In", "2a", 0, 0, 0], ["In", "2a", 0, 0, 0.4955], ["In", "4e", 0.5, 0.2456, 0.2438], ["As", "2b", 0.5, 0, 0.8704], ["P", "2b", 0.5, 0, 0.371], ["P", "4d", 0, 0.2493, 0.6208]], "relaxed_in": "r²SCAN+rVV10", "before_relaxation": {"source": "a calculated one from the Materials Project", "space_group": "Amm2", "cell": {"a": 4.255, "b": 8.509, "c": 12.016}, "sites": [["In", "2a", 0, 0, 0], ["In", "2a", 0, 0, 0.4953], ["In", "4e", 0.5, 0.2454, 0.2432], ["As", "2b", 0.5, 0, 0.8702], ["P", "2b", 0.5, 0, 0.3704], ["P", "4d", 0, 0.2498, 0.6204]]}}, "notes_on_the_results": {"notes": ["Through its 2 As and 2 P, In1 shares corners with 12 In (In–P/As–In 107 to 110°). Through its 4 P, In2 shares corners with 12 In (In–P–In 110°). Through its 1 As and 3 P, In3 shares corners with 12 In (In–P/As–In 108 to 110°).", "No moments survive from a start with parallel spins.", "The band gap is direct, at Γ.", "At its size, the gap in r²SCAN+rVV10 is typically 20 to 40% too narrow, by our tests, and can be under half the real one."]}, "run_times": {"relaxation_and_ground_state": ["r²SCAN+rVV10 single point, 2 runs (8 atoms): 15 s (54 k-points, spin-polarised) and 17 s (225 k-points) on 4 vCPUs (AMD EPYC).", "r²SCAN+rVV10 relaxation (8 atoms, 96 k-points, 5 steps): 9 s on 16 vCPUs (AMD EPYC).", "r²SCAN+rVV10 single point with band energies (8 atoms, 120 k-points, bands at 124 k-points): 9 s on 16 vCPUs (AMD EPYC).", "r²SCAN+rVV10 single point with band energies (8 atoms, 120 k-points, bands at 4 k-points): 10 s on 4 vCPUs (AMD EPYC).", "Together these used 7.6 vCPU-minutes."]}}